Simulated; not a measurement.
{"formula": "La3OsO7", "space_group": "Cmcm", "property": "Bader charges", "method": {"name": "r²SCAN, with Bader's analysis of the density", "program": "our DFT code", "known_error": "In our tests on over 100 crystals, our DFT code's and VASP's mean charges of an element differed by 0.01 e in the median, and by about 0.3 e at most, in perchlorates, where our DFT code's match a calculation with all the electrons."}, "notes": ["Sites are numbered by element in the order of the structure's list, and are given only where an element's atoms differ by 0.05 e or more.", "A Bader charge is not an oxidation state: in a salt it's usually smaller, and in an alloy it also counts how the atoms share the space.", "Our own script averages the atoms' charges, and gives any maximum of the density on a bond between two like atoms of a non-metal or metalloid to those atoms.", "The values leave out spin–orbit coupling.", "The remaining notes are on the crystal's structure and ground state.", "With spin–orbit coupling a gap in r²SCAN is usually too narrow, so it needn't be nearer the real one than the gap without.", "The magnetic orders were compared without spin–orbit coupling, which is strong on Os, and can change which is lowest.", "r²SCAN can choose the wrong magnetic order, or give one to a crystal that really has none."], "caution": "The crystal's structure or ground state is in some doubt; see the notes after the results.", "structure": {"cell": {"a": 11.211, "b": 7.509, "c": 7.636}, "sites": [["La", "4a", 0, 0, 0], ["La", "8g", 0.2235, 0.3105, 0.25], ["Os", "4b", 0, 0.5, 0], ["O", "4c", 0, 0.4299, 0.25], ["O", "8g", 0.1303, 0.0306, 0.25], ["O", "16h", 0.1235, 0.3168, 0.538]], "relaxed_in": "r²SCAN", "starting_structure": "a calculated one from the Materials Project"}, "values": {"mean_charges_e": {"La": 2.15, "Os": 2.32, "O": -1.25}, "charges_of_unlike_sites_e": {"O1": -1.14, "O2": -1.37, "O3": -1.22}, "mean_basin_volumes_Å3": {"La": 18.2, "Os": 10.9, "O": 13.6}}, "ground_state": {"method": "r²SCAN", "program": "our DFT code", "energy_above_hull_meV_per_atom": 0, "magnetic_order": "antiferromagnetic"}, "notes_on_the_results": {"notes": ["The remaining notes are on the crystal's structure and ground state.", "The ground state's band edges weren't searched for again with spin–orbit coupling, so its gap with that may be too wide.", "Without a U, the gap in r²SCAN of a compound with moments on an open d shell can be several times too narrow."]}, "run_times": {"this_property": ["Our DFT code, r²SCAN single point with Bader charges (44 atoms, 75 k-points, spin-polarised): 86 s on 16 vCPUs (AMD EPYC)."]}}